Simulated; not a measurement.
{"formula": "FePd3Pt4", "space_group": "I4/mmm", "property": "magnetocrystalline anisotropy and orbital moments", "method": {"name": "r²SCAN with spin–orbit coupling, in the projected form, by second variation, summed by tetrahedra", "program": "dft", "known_error": "On 20 ferromagnetic metals in our tests, given their measured structures and orders, it had the measured easy direction for 16 and the anisotropy constant within a factor of two for 10, but another order can reverse its sign. r²SCAN has no unique form for spins that can tilt. On 60 random magnets with small cells, in the DFT code but with smearing, older PAW data and coarser k-meshes, the spin–orbit part in its multicollinear form, which we trust less, differed from the projected form's by a median of 21%, and had the other sign for 6. In the projected form, second variation came within 10% of self-consistent runs for 56 of the 58 of those that had both."}, "notes": ["The anisotropy field is 2K/M, the magnetic hardness is √(K/μ₀M²), and the bound on the energy product is for a coercivity as large as that field.", "With so heavy an element, second variation can be a third off a self-consistent result.", "The anisotropy is for 0 K, and includes the dipolar energy. We haven't tested the orbital moments against measurements.", "An element's sites are numbered as they come in the structure.", "The remaining notes are on the crystal's structure and ground state.", "r²SCAN puts the magnetic metals Cr, Fe and Co too low in energy beside many of their compounds, so one that has been made can seem unstable, most of all where that element is among its competing phases.", "r²SCAN can give a metal moments that are too large, or that the real one lacks, and can choose the wrong order."], "structure": {"cell": {"a": 3.897, "c": 15.632}, "sites": [["Fe", "2a", 0, 0, 0], ["Pd", "2b", 0, 0, 0.5], ["Pd", "4e", 0, 0, 0.2521], ["Pt", "8g", 0, 0.5, 0.1205]], "relaxed_in": "r²SCAN", "starting_structure": "a calculated one from the Alexandria database"}, "values": {"anisotropy_constant_MJ_per_m3": 7.42, "anisotropy_energy_meV_per_magnetic_atom": 5.5, "easy_axis": "c", "direction_is_clear_of_the_k_point_error": true, "anisotropy_field_T": 31, "magnetic_hardness_parameter": 5.04, "bound_on_the_energy_product_kJ_per_m3": 73, "spin_magnetisation_T": 0.61, "orbital_moments_μB": {"spins along c": {"Fe": 0.077, "Pd1": 0.002, "Pd2": 0.023, "Pt": 0.092}, "spins along a": {"Fe": 0.076, "Pd1": -0.016, "Pd2": 0.001, "Pt": 0.127}}}, "ground_state": {"method": "r²SCAN", "program": "dft", "energy_above_hull_meV_per_atom": 2, "magnetic_order": "ferromagnetic"}, "notes_on_the_results": {"notes": ["Spin–orbit coupling is added to the collinear state by second variation. In r²SCAN the spin moments within atomic spheres are Fe 3.57, Pd1 0.48, Pd2 0.33, Pt 0.42 μB. The magnetic atoms are taken to be those of Fe.", "The easy axis is c. Spins at right angles to it, along a, cost 5.50 meV per magnetic atom more, so K = 7.42 MJ/m³, to within about 0.25 from the k-points and how they are summed.", "In meV per magnetic atom, the energy along a less that along c is made of +5.17 from spin–orbit coupling in second variation with smearing, +0.37 from removing the smearing and −0.04 from the dipolar fields between the atoms (without a sample's shape). Half the change in each element's spin–orbit energy is Fe −0.35, Pd −0.39, Pt +5.40. That splits what two elements cause together equally between them, and would add up to the first part if second order were exact.", "Orbital moments are means over a site's atoms, projected on orthogonalised (Löwdin) atomic orbitals, in second variation, and positive where parallel to the atom's spin.", "The dipolar part is summed over the spin density of the run without spin–orbit coupling. It leaves out each atom's field on itself, taking an atom to be all the points that lie nearest to it.", "In its projected form, r²SCAN sees the spin density only along the direction that is being tested, so a tilt of the spins away from that direction has no exchange field.", "The finest k-mesh has 13,824 points. The directions' energies are summed on it by tetrahedra, which have no smearing but converge more slowly with the k-mesh. The density, the spin and orbital moments and the elements' shares have a Gaussian smearing of 0.1 eV. The PAW data and the cutoff, of 627 eV, are the defaults of the DFT code."]}, "run_times": {"this_property": ["r²SCAN single point (8 atoms, 512 k-points, spin-polarised): 39 s on 4 vCPUs (Intel Xeon).", "NumPy and SciPy, dipolar sum over the spin density: 5 s on 4 vCPUs (Intel Xeon).", "r²SCAN single point with force-theorem magnetic anisotropy, continued from the converged state, 3 runs (8 atoms, 512 k-points, spin-polarised): from 1.9 min to 12 min (13,824-point k-mesh for the non-self-consistent bands) on 4 vCPUs (Intel Xeon), summing to 18 min.", "Together these used 76 vCPU-minutes."]}}